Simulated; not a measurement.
{"material": "amorphous In₂O₃", "defect": "Zr in place of In", "method": "These results are calculated by density functional theory, in the hybrid HSE06 unless a key names another functional. The film is modelled by 6 periodic cells, with no surface, which were chosen from 8 for a low energy and a wide gap. First the learned potential PET-MAD-S 1.6 quenched them from the melt at about 60 K/ps, with springs to keep hot anions from pairing. r²SCAN then aged each by keeping whichever of over 100 local disturbances lowered it, and r²SCAN+rVV10 relaxed it to zero stress. Plain r²SCAN then relaxed its atoms once more. Each site is a random In atom of a cell. The film only relaxes about the defect, and isn't melted or annealed with it, so an impurity that was there during growth may be bonded otherwise. Our plane-wave PAW DFT code relaxed each charge at fixed volume and spin, first in r²SCAN (500 eV) from distorted starts and from the neighbouring charges' structures, and then in HSE06 (450 eV) from the best of those, at the k-point (¼, ¼, ¼), with Γ too for the band edges. Spin–orbit coupling and zero-point motion are left out. Charged cells have Kumagai and Oba's correction, and vertical levels that of Gake et al., both in our own code, with the film's dielectric constants from perturbation theory in r²SCAN, at Γ in one to three of its cells.", "known_error": "In our tests, mostly on vacancies, H and main-group guests in oxides and nitrides, a site's thermodynamic level in HSE06 moved by 0.05 eV in VASP at the same structures (root mean square), by 0.2 in a cell four times as large, and by 0.2 with 60% more starts, which moved a mean of six sites by 0.1. Most hardly moved, and a few by 1 eV or more. Those starts moved HSE06's vertical levels by 0.4 eV, and formation energies in both HSE06 and r²SCAN by 0.2, apart from two sites in Si₃N₄. Where we compared them, HSE06's gaps of such cells lay from about 1.5 eV under measured ones (SiO₂ and AlN) to about 1 over (Nb₂O₅), so whether a level near an edge is in a real film's gap isn't settled.", "check_against_measurements": "In HSE06, eleven vertical levels in amorphous oxides were 0.9 eV from measured absorption, photoemission and detrapping energies (root mean square), which misses our bar of 0.6, though an absorption also has the attraction that these leave out. The error in a change was 1.2 eV, against 2.1 for predicting none. HSE06's thermodynamic levels in two silicate glasses failed against redox potentials in melts: under 80% of pairs were in order, and changes were worse than predicting none. A melt compensates each charge and these cells don't, and the errors follow the defect's charge, by about 1 eV for each unit.", "definitions": "A level is the Fermi level at which two relaxed charges are equal in energy, whatever barrier lies between them. A vertical level keeps the atoms of its first charge, and has no attraction between electron and hole. Each method's edges are its own highest filled and lowest empty levels of the same cell with nothing added. They can be tail states, and they and the film's own traps can lie on the miscoordinated atoms that a fast quench leaves. U is the level at which a charge gains an electron less that at which it loses one. It is given only at sites where every carrier is on or beside the defect, and the spin on the Zr changes in both steps with no bond between anions made or broken, so its mean needn't be the difference of the mean levels. A carrier counts as spread if under about half of it lies in a sphere of 15 atoms' volume. So small a cell can't hold a shallow, hydrogen-like state. A state with no unpaired electron is spin-restricted. Each method has its own state of each charge, which is the lowest that it found, except that one with a spread carrier has to be 0.7 eV lower to count, and one with a carrier trapped elsewhere 0.5 eV. Charges that weren't tried can be lower, as the film itself can trap further carriers. A bond is any contact within 0.45 Å of the covalent radii's sum that no third atom bridges at over 80°. Formation energies have the Fermi level at the method's own valence edge, and exchange atoms with ω-Zr and tetragonal In. They leave out what the glass itself gained, where undoing the defect shows a gain. If the Zr held all the change, its formal valence would be the charge plus 3. An atom's spin or share is that in its Voronoi cell.", "charges_tried": ["+1", "0", "−1"], "site": "4 of 6", "place_angstrom": [8.91, 7.4, 1.44], "bonds_of_the_In_that_was_there_in_r2scan": "O at 2.09, O at 2.10, O at 2.21, O at 2.30, O at 2.33, O at 2.50, O at 2.51 Å", "the_host_cells_atoms_by_number_of_bonds_in_r2scan": {"In": {"5": 16, "6": 25, "7": 1}, "O": {"3": 15, "4": 48}}, "structure_before_relaxing_made_from_the_r2scan_host": {"lattice_angstrom": [[11.065, -0.025, -0.082], [-0.024, 11.405, -0.085], [-0.082, -0.088, 11.053]], "positions_angstrom": {"In1": [8.84, 1.53, 5.08], "In2": [5.05, 3.74, 8.71], "In3": [10.46, 8.5, 9.75], "In4": [7.04, 4.01, 0.15], "In5": [0.55, 2.25, 2.66], "In6": [8.77, 4.31, 2.78], "In7": [9.03, 1.55, -0.04], "In8": [5.13, 9.48, 7.34], "In9": [0.95, 8.67, 1.76], "In10": [2.78, 7.56, 5.02], "In11": [10.3, 5.1, -0.12], "In12": [3.5, 0.3, 2.47], "In13": [4.04, 6.33, 2.35], "In14": [6.45, 11.08, 4.79], "In15": [0.79, 10.84, 4.86], "In16": [10.57, 0.5, 8.07], "In17": [8.68, 9.42, 6.64], "In18": [0.68, 5.56, 2.95], "In19": [6.05, 3.69, 5.42], "In20": [9.14, 5.66, 5.47], "In21": [1.12, 0.3, 11.08], "In22": [3.44, 1.23, 5.98], "In23": [7.94, 6.73, 8.48], "In24": [7.13, 9.77, 10.16], "In25": [9.36, 10.49, 2.14], "In26": [3.61, 3.4, 1.03], "In27": [8.83, 3.24, 8.22], "In28": [1.51, 9.59, 7.67], "In29": [0.26, 3.2, 5.63], "In30": [6.09, 9.17, 1.9], "In31": [4.16, 6.69, 7.74], "In32": [2.34, 1.89, 8.66], "In33": [6.37, 7.32, 4.93], "In34": [6.74, 1.19, 2.37], "In35": [3.03, 4.42, 5.59], "In36": [4.85, 0.81, 10.42], "In37": [6.61, 1.07, 7.85], "In38": [2.28, 6.29, -0.33], "In39": [5.52, 6.6, 10.56], "In40": [0.46, 5.95, 7.73], "In41": [3.27, 9.35, 10.58], "O42": [2.46, 5.11, 1.43], "O43": [6.79, 9.26, 5.71], "O44": [5.92, 10.83, 8.83], "O45": [1.77, 0.32, 7.19], "O46": [2.2, 1.81, 1.49], "O47": [1.46, 8.16, 10.7], "O48": [3.85, 5.66, 9.51], "O49": [8.24, 0.14, 3.56], "O50": [5.25, 4.88, 1.05], "O51": [11.07, 9.81, 3.15], "O52": [3.38, 8.84, 8.47], "O53": [11.06, 6.64, 1.18], "O54": [1.44, 3.82, 3.94], "O55": [8.21, 5.45, 1.16], "O56": [10.47, 10.43, 6.42], "O57": [7.01, 3.02, 7.22], "O58": [8.24, 7.32, 6.39], "O59": [6.63, 5.13, 9.47], "O60": [3.58, 2.87, 10.08], "O61": [9.71, 6.15, 3.46], "O62": [7.8, 11.31, 0.62], "O63": [2.48, 11.9, 4.15], "O64": [3.86, 5.81, 4.33], "O65": [0.76, 5.15, 9.63], "O66": [1.99, 7.34, 3.07], "O67": [10.56, 0.79, 1.21], "O68": [7.02, 8.07, 0.27], "O69": [0.31, 10.41, 9.38], "O70": [11.19, 5.28, 5.73], "O71": [10.65, 3.9, 1.74], "O72": [10.04, 2.18, 6.87], "O73": [2.97, 0.06, 9.98], "O74": [0.15, 7.96, 7.95], "O75": [4.93, 11.21, 6.18], "O76": [8.68, 1.02, 8.98], "O77": [7.92, 2.69, 1.58], "O78": [5.33, 7.76, 3.17], "O79": [5.12, 10.16, 11.28], "O80": [4.01, 7.57, 0.57], "O81": [4.88, 1.68, 1.44], "O82": [0.49, 1.75, 9.63], "O83": [9.27, 5.19, 7.66], "O84": [5.41, 10.93, 2.96], "O85": [4.22, 2.85, 4.88], "O86": [8.98, 3.46, 10.27], "O87": [7.91, 0.17, 6.43], "O88": [4.85, 4.81, 6.9], "O89": [4.44, 1.85, 7.85], "O90": [9.27, 6.75, 10.09], "O91": [8.03, 8.84, 2.69], "O92": [10.06, 9.13, 0.68], "O93": [2.37, 6.24, 6.73], "O94": [9.25, 3.55, 4.64], "O95": [10.9, 1.33, 4.36], "O96": [4.63, 7.86, 6.05], "O97": [5.95, 7.7, 8.6], "O98": [6.3, 2.27, 9.95], "O99": [6.77, 1.96, 4.41], "O100": [7.1, 5.35, 4.65], "O101": [8.53, 9.07, 8.74], "O102": [2.01, 3.03, 6.82], "O103": [2.29, 10.34, 1.26], "O104": [1.96, 9.29, 5.66], "Zr105": [8.91, 7.4, 1.44]}}, "gap_in_hse06_ev": 2.11, "gap_in_r2scan_ev": 1.12, "levels": [{"charges": "+1/0", "above_valence_edge_in_hse06_ev": null, "below_conduction_edge_in_hse06_ev": null, "notes_on_hse06": ["Here there is no value, as a carrier is spread over the cell at charge 0."]}, {"charges": "0/−1", "above_valence_edge_in_hse06_ev": null, "below_conduction_edge_in_hse06_ev": null, "notes_on_hse06": ["Here there is no value, as a carrier is spread over the cell at charge 0 and −1."]}], "states_in_hse06": [{"charge": "+1", "unpaired_electrons": 0, "lowest_of_the_charges_tried_at_fermi_levels": "throughout the gap", "formation_energy_in_r2scan_ev": -7.36, "correction_included_in_hse06_ev": 0.15, "bonds_of_the_added_Zr": "O at 2.02, O at 2.04, O at 2.17, O at 2.18, O at 2.28, O at 2.34, O at 2.38 Å", "unpaired_electrons_tried_in_either_method": [0], "starts": {"HSE06": 1, "r²SCAN": 6}, "largest_force_ev_per_angstrom": 0.009, "relaxed_positions_of_atoms_that_moved_over_0.15_angstrom": {"O55": [8.08, 5.48, 1.23]}}, {"charge": "0", "unpaired_electrons": 1, "carriers": "some spread over the cell", "bonds_of_the_added_Zr": "O at 2.02, O at 2.04, O at 2.16, O at 2.18, O at 2.27, O at 2.35, O at 2.37 Å", "atoms_with_most_spin": [{"atom": "In26", "spin": 0.02, "from_the_added_atom_angstrom": 6.6, "bonds": "O at 2.05, O at 2.11, O at 2.16, O at 2.18, O at 2.20 Å"}], "unpaired_electrons_tried_in_either_method": [1], "starts": {"HSE06": 2, "r²SCAN": 8}, "largest_force_ev_per_angstrom": 0.005, "relaxed_positions_of_atoms_that_moved_over_0.15_angstrom": {"O75": [4.82, 11.12, 6.11]}}, {"charge": "−1", "unpaired_electrons": 0, "carriers": "some spread over the cell", "bonds_of_the_added_Zr": "O at 2.02, O at 2.04, O at 2.16, O at 2.18, O at 2.27, O at 2.35, O at 2.36 Å", "unpaired_electrons_tried_in_either_method": [0, 2], "starts": {"HSE06": 2, "r²SCAN": 11}, "largest_force_ev_per_angstrom": 0.006, "relaxed_positions_of_atoms_that_moved_over_0.15_angstrom": {"O55": [8.08, 5.49, 1.23], "O75": [4.79, 11.1, 6.09]}}]}